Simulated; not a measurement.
{"formula": "LiIn5O8", "space_group": "F-43m", "property": "refractive index and optical absorption", "method": {"name": "r²SCAN by independent particles, moved to HSE06's gap, without excitons, local fields, phonons or spin–orbit coupling", "program": "dft", "known_error": "In our tests on 54 crystals with direct gaps over 1.2 eV, it missed the refractive index measured below the gap by 3% on average, while Abbe numbers were about a quarter too high, and absorption near the edge was often only half the measured."}, "notes": ["The onsets share the error of HSE06's gap. In our tests on 31 oxides and halides of Zn, Cd, Ga, In, Ge, Sn or Sb, HSE06's gap was nearly always narrower than the measured one, by 0.55 eV on average.", "The remaining notes are on the crystal's structure and ground state.", "The gap of an oxide of Zn, Cd, In or tetravalent Sn in r²SCAN is often half the real one."], "caution": "Some of these results are doubtful; see the notes after them.", "structure": {"cell": {"a": 9.034}, "sites": [["Li", "4a", 0, 0, 0], ["In", "4c", 0.25, 0.25, 0.25], ["In", "16e", 0.6283, 0.6283, 0.6283], ["O", "16e", 0.384, 0.384, 0.384], ["O", "16e", 0.8669, 0.8669, 0.8669]], "relaxed_in": "r²SCAN", "starting_structure": "a calculated one from the Alexandria database"}, "values": {"refractive_index_at_long_wavelengths": 1.95, "electronic_permittivity": 3.8, "refractive_index_at_589_nm": 2.01, "abbe_number": null, "onset_of_direct_absorption_at_1_per_μm_eV": 2.71, "onset_above_band_gap_eV": 0.24, "onset_of_direct_absorption_at_10_per_μm_eV": 3.93, "direct_absorption_at_589_nm_per_μm": 0, "efficiency_of_an_ideal_solar_cell_0.5_μm_thick_by_direct_absorption_percent": 8.0}, "ground_state": {"method": "r²SCAN", "program": "dft", "energy_above_hull_meV_per_atom": 56, "magnetic_order": "none"}, "notes_on_the_results": {"notes": ["Every transition is moved up by 0.94 eV, which makes the least direct gap 2.47 eV, as in HSE06. That is also its band gap.", "The transition across r²SCAN's least direct gap, at Γ, is forbidden or nearly so: its Kane energy 2|p|²/m is under 0.01 eV. The first transition at that point whose mean Kane energy is 1 eV or more lies 1.11 eV higher.", "Up to 9 eV, the mean ε₂, smoothed by 0.1 eV, has peaks of 2.7 at 6.8 eV and 3.8 at 8.5 eV.", "The index rises by 0.0822 from 656 to 486 nm, for an Abbe number of 12.4, which doesn't count, since the crystal absorbs at or near those wavelengths.", "Sunlight (AM1.5G) offers 6.6 mA/cm² above the band gap of 2.47 eV, of which a film 500 nm thick on a mirror, with no reflection at its front, absorbs 4.0. With only the radiative loss of a perfect absorber with that gap, a film's efficiency would be 8.0%."]}, "run_times": {"this_property": ["HSE06 single point with band energies (14 atoms, 4×4×4 k-mesh, bands at 1 k-point): 17 s on 16 vCPUs (Intel Xeon).", "r²SCAN single point with independent-particle optics (14 atoms, 5×5×5 k-mesh, 99 bands, k·p interpolation between the k-points): 50 s on 4 vCPUs (Intel Xeon).", "r²SCAN single point with independent-particle optics (14 atoms, 5×5×5 k-mesh, 1 k-point for the optics, 21 empty bands): 19 s on 4 vCPUs (Intel Xeon).", "Together these used 9.1 vCPU-minutes."]}}